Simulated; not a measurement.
{"formula": "TiMn2C", "space_group": "P4/nmm", "property": "orbital make-up of the electronic states", "method": {"name": "r²SCAN, with Löwdin's projections of the states", "program": "our DFT code", "known_error": "In our tests on 61 crystals, our DFT code and VASP agreed within 0.05 eV on a centre and 1 point on a share nine times in ten, but another choice of orbitals often changes a share by 10 to 60% of itself, and typically moves a centre by 0.1 eV, or by 0.3 for an early metal's d and 0.7 for a metal's p."}, "notes": ["Our DFT code projects the states on free atoms' orbitals, made orthogonal by Löwdin's method, and our own script averages over energy, so counts and shares are approximate.", "A shell's centre is the mean energy of the middle 80% of its filled states, over all its element's atoms, and its marks are the means around their 10% and 90% points. Its count includes its share of the bonds, so a formally empty shell has one too.", "Energies are from the Fermi level, and states are counted down to −12 eV, or −17 for Ti 3d and C 2p. A shell may have gaps between its marks, so its centre is a mean and needn't be a level. Weight in a distant band can pull a mark far out, and the centre too.", "Densities of states are of both spins, and are converged to about 5%, except beside narrow peaks and in dips. Those at the Fermi level are averaged over about 0.1 eV, so beside a steep edge they take in its tail.", "The rest of the states lies in shells that aren't named, such as most elements' outer s, or in no orbital, as between the atoms. Most metals' empty p shells aren't projected on, so their neighbours' counts and shares take in part of that weight.", "The remaining notes are on the crystal's structure and ground state.", "r²SCAN can give a metal moments that are too large, or that the real one lacks, and can choose the wrong order.", "r²SCAN's large moments on Mn made several metals' volumes over 5% too large in our tests."], "structure": {"origin_choice": 2, "cell": {"a": 3.069, "c": 10.261}, "sites": [["Ti", "2c", 0.25, 0.25, 0.099], ["Mn", "2c", 0.25, 0.25, 0.4226], ["Mn", "2c", 0.25, 0.25, 0.7021], ["C", "2c", 0.25, 0.25, 0.8942]], "relaxed_in": "r²SCAN", "starting_structure": "a calculated one from the Alexandria database"}, "values": {"filled_shells": {"Ti 3d": {"electrons_per_atom": 2.8, "centre_eV": -2.98, "lower_mark_eV": null, "upper_mark_eV": -0.7}, "Mn 3d": {"electrons_per_atom": 5.6, "centre_eV": -2.97, "lower_mark_eV": -4.4, "upper_mark_eV": -1.0}, "C 2p": {"electrons_per_atom": 3.4, "centre_eV": -3.55, "lower_mark_eV": -5.4, "upper_mark_eV": -1.7}}, "states_at_the_fermi_level_per_eV_per_atom": 0.4, "mean_states_per_eV_per_atom_in_ranges_from_the_fermi_level": {"−1.5 to 0 eV": 0.51, "−0.3 to 0 eV": 0.38, "0 to 0.3 eV": 0.48, "0 to 1.5 eV": 0.69}, "shares_at_the_fermi_level_percent": {"Mn 3d": 54, "Ti 3d": 27, "C 2p": 5, "the rest": 14}, "states_at_the_fermi_level_per_eV_per_atom_of_its_element": {"Ti 3d": 0.43, "Mn 3d": 0.43, "C 2p": 0.084}}, "ground_state": {"method": "r²SCAN", "program": "our DFT code", "energy_above_hull_meV_per_atom": 16, "magnetic_order": "ferrimagnetic", "kind_of_order_is_decided_in_this_method": false}, "notes_on_the_results": {"notes": ["Part of Ti 3d lies far down, among the s bands, which pull its lower mark down to −7.8 eV, so that isn't given as a value.", "Within 1.5 eV of the Fermi level the density of states, per eV and atom and averaged over about 0.1 eV, is highest (1.22) at +1.40 eV. Within 1.5 eV of the Fermi level it is lowest (0.31) at −1.00 eV."]}, "run_times": {"this_property": ["Our DFT code, r²SCAN single point with density of states (8 atoms, 576 k-points, 3,087-point k-mesh for the density of states, spin-polarised): 31 s on 16 vCPUs (AMD EPYC)."]}}